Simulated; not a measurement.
{"formula": "Cr2RhPt", "space_group": "I-4m2", "property": "magnetocrystalline anisotropy and orbital moments", "method": {"name": "r²SCAN with spin–orbit coupling, in the projected form, by second variation, summed by tetrahedra", "program": "dft", "known_error": "On 20 ferromagnetic metals in our tests, given their measured structures and orders, it had the measured easy direction for 16 and the anisotropy constant within a factor of two for 10, but another order can reverse its sign. r²SCAN has no unique form for spins that can tilt. On 60 random magnets with small cells, in the DFT code but with smearing, older PAW data and coarser k-meshes, the spin–orbit part in its multicollinear form, which we trust less, differed from the projected form's by a median of 21%, and had the other sign for 6. In the projected form, second variation came within 10% of self-consistent runs for 56 of the 58 of those that had both."}, "notes": ["With so heavy an element, second variation can be a third off a self-consistent result.", "The anisotropy is for 0 K, and includes the dipolar energy. We haven't tested the orbital moments against measurements.", "The remaining notes are on the crystal's structure and ground state.", "r²SCAN puts the magnetic metals Cr, Fe and Co too low in energy beside many of their compounds, so one that has been made can seem unstable, most of all where that element is among its competing phases.", "A non-collinear magnetic order, of which none was calculated, may be lower.", "r²SCAN can give a metal moments that are too large, or that the real one lacks, and can choose the wrong order.", "r²SCAN's large moments on Cr made several metals' volumes over 5% too large in our tests."], "caution": "The crystal's structure or ground state is in some doubt; see the notes after the results.", "values": {"anisotropy_constant_MJ_per_m3": 4.49, "anisotropy_energy_meV_per_magnetic_atom": 0.79, "easy_axis": "c", "hard_axis": "b", "direction_is_clear_of_the_k_point_error": true, "orbital_moments_μB": {"spins along c": {"Cr1": 0.008, "Cr2": 0.052, "Rh": 0.039, "Pt": -0.053}, "spins along a": {"Cr1": 0.016, "Cr2": 0.016, "Rh": 0.042, "Pt": -0.031}}}, "structure": {"cell": {"a": 3.762, "c": 7.939}, "sites": [["Cr", "2a", 0, 0, 0], ["Cr", "2c", 0, 0.5, 0.25], ["Rh", "2b", 0, 0, 0.5], ["Pt", "2d", 0, 0.5, 0.75]], "relaxed_in": "r²SCAN", "starting_structure": "a calculated one from the Alexandria database"}, "ground_state": {"method": "r²SCAN", "program": "dft", "energy_above_hull_meV_per_atom": 112, "magnetic_order": "antiferromagnetic"}, "notes_on_the_results": {"notes": ["In the calculated order, spins are opposed in half of the Cr1–Cr2 pairs at 2.73 Å and in none of the Cr1–Cr1 pairs at 3.76 Å. An element's sites are numbered as they come in the structure. The real crystal's pattern can be another.", "Spin–orbit coupling is added to the collinear state by second variation. In r²SCAN the spin moments within atomic spheres are Cr1 ±2.92, Cr2 ±2.91, Rh ±0.11 μB.", "The easiest direction is c. Spins along a cost 0.79 meV per magnetic atom more, and along b, the hardest, 0.96. The barrier between the first two is K = 4.49 MJ/m³, to within about 0.16 from the k-points and how they are summed. The order has less symmetry than the crystal, and these directions are for one of its domains.", "In meV per magnetic atom, the energy along a less that along c is made of +0.88 from spin–orbit coupling in second variation with smearing, −0.01 from removing the smearing and −0.08 from the dipolar fields between the atoms (without a sample's shape). Half the change in each element's spin–orbit energy is Cr −0.12, Rh −0.02, Pt +0.96. That splits what two elements cause together equally between them, and would add up to the first part if second order were exact.", "Orbital moments are means over a site's atoms, projected on orthogonalised (Löwdin) atomic orbitals, in second variation, and positive where parallel to the atom's spin.", "The dipolar part is summed over the spin density of the run without spin–orbit coupling. It leaves out each atom's field on itself, taking an atom to be all the points that lie nearest to it.", "In its projected form, r²SCAN sees the spin density only along the direction that is being tested, so a tilt of the spins away from that direction has no exchange field.", "The finest k-mesh has 3,920 points. The directions' energies are summed on it by tetrahedra, which have no smearing but converge more slowly with the k-mesh. The density, the spin and orbital moments and the elements' shares have a Gaussian smearing of 0.1 eV. The PAW data and the cutoff, of 627 eV, are the defaults of the DFT code.", "The remaining notes are on the crystal's structure and ground state.", "In its magnetic order, a distortion strains the crystal by up to 1.0% and shifts atoms by up to 0.05 Å, which is averaged out in the structure that is given."]}, "run_times": {"this_property": ["r²SCAN single point (8 atoms, 490 k-points, spin-polarised): 23 s on 8 vCPUs (Intel Xeon).", "NumPy and SciPy, dipolar sum over the spin density: 2 s on 8 vCPUs (Intel Xeon).", "r²SCAN single point with force-theorem magnetic anisotropy, continued from the converged state (8 atoms, 490 k-points, 3,920-point k-mesh for the non-self-consistent bands, spin-polarised): 5.5 min on 8 vCPUs (Intel Xeon).", "Together these used 48 vCPU-minutes."]}}